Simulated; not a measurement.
{"formula": "Li3Y3PuSe8", "space_group": "R-3m", "property": "magnetic ordering temperature, exchange couplings and magnons", "method": {"name": "r²SCAN linear response, with a classical Monte Carlo", "program": "The DFT code and UppASD 6.0.2", "known_error": "Our tests had too few crystals with such spins to give its error."}, "notes": ["These values belong to the calculated collinear order, which may well not be the real one, and another order would have others.", "The spins are turned slightly, with all the electrons free to relax, and the energy is mapped on E = −Σ J e·e over pairs of unit vectors, so a positive J favours parallel spins.", "The response is on a k-mesh of 48 points, with 312 empty bands and a smearing of 0.05 eV.", "The Curie–Weiss temperature is much rougher than an ordering temperature, and can have the wrong sign where couplings compete.", "With the same couplings, quantum spins S would have mean-field and Curie–Weiss temperatures (S + 1)/S times as large as these classical ones.", "The remaining notes are on the crystal's structure and ground state.", "A partly filled 5f shell has several states in r²SCAN, and a calculation can end in one that is up to 0.1 eV per atom above the lowest, with another gap and another ranking of the magnetic orders.", "r²SCAN puts the filled 5f levels of plutonium too high and the empty ones too low, so the real gap may be much wider than r²SCAN's.", "The ground state's band edges weren't searched for again with spin–orbit coupling, so its gap with that may be too wide. The ground state's two gaps alone don't show whether spin–orbit coupling has inverted the bands.", "With spin–orbit coupling a gap in r²SCAN+rVV10 is usually too narrow, unless the bands are inverted, so it needn't be nearer the real one than the gap without.", "r²SCAN+rVV10 can choose the wrong magnetic order, or give one to a crystal that really has none."], "caution": "Some of these results are doubtful; see the notes after them.", "values": {"neel_temperature_K": null}, "structure": {"cell": {"a": 8.137, "c": 19.179}, "sites": [["Li", "9d", 0.5, 0, 0.5], ["Y", "9e", 0.5, 0, 0], ["Pu", "3a", 0, 0, 0], ["Se", "6c", 0, 0, 0.2487], ["Se", "18h", 0.1648, 0.8352, 0.0833]], "relaxed_in": "r²SCAN+rVV10", "starting_structure": "a calculated one from the Alexandria database"}, "ground_state": {"method": "r²SCAN+rVV10", "program": "dft", "energy_above_hull_meV_per_atom": 40, "magnetic_order": "antiferromagnetic"}, "notes_on_the_results": {"notes": ["Because of the f moments of Pu, none of the figures below is given as a value.", "In this calculation it is an insulator. Its spins are Pu 4.03 μB, with what they induce around them. Spin–orbit coupling is left out, and the functional describes the f moments of Pu badly, so what follows may be far from the truth.", "The chief couplings in meV, each with the first atom's number of such neighbours and how their spins lie: Pu–Pu −1.29 (2 at 7.93 Å, opposed), −0.26 (4 at 7.93 Å, parallel), +0.73 (2 at 8.14 Å, parallel), +0.10 (4 at 8.14 Å, opposed).", "All of one atom's couplings add up to: Pu +2.47 meV. In such a sum each counts as positive where it favours this order. The model fades them out between 7 and 14 Å, and each sum is of the faded ones, though the chief couplings are given whole. Pairs that the crystal's symmetry relates have different couplings in this order, which no Heisenberg model on a rigid lattice would give. The couplings are therefore averaged, and then add up to: Pu −1.75 meV. In the model, parallel spins lie 0.01 meV per spin below this order, with the structure held.", "Cooled in UppASD, the model ends in another collinear order, 3.5 meV per spin below this order. In that state the Pu–Pu pairs at 7.93 Å that are parallel in this order have a mean cosine of −1.00, and the Pu–Pu pairs at 8.14 Å that are opposed in this order have a mean cosine of +1.00. That is for the averaged couplings. With those that were calculated, a small turn lowers this order's energy markedly, so a canted state or another order may lie lower.", "In a classical Monte Carlo (UppASD) the cooled state orders at 16 K, against 20 K in mean field. That state isn't the collinear order that was calculated. Couplings from small turns may not hold so far from the calculated order, so they suggest only that turning some spins would lower it. The Curie–Weiss temperature is −6.7 K for these classical spins.", "In our tests this response put near neighbours' couplings up to about 4 meV too far in favour of the order that it started from. With couplings as weak as these, that can decide whether the order is stable, and raise its temperature and its magnons' energies and speeds.", "The remaining notes are on the crystal's structure and ground state.", "The ground state's moments on plutonium are the spins alone, without the orbital moments that spin–orbit coupling brings. The real moments on plutonium, and their order, may be quite different, or they may vanish."]}, "run_times": {"this_property": ["r²SCAN single point (30 atoms, 24 k-points, spin-polarised, light settings): 30 s on 16 vCPUs (AMD EPYC).", "r²SCAN single point with exchange couplings (30 atoms, 48 k-points, spin-polarised): 12 min on 32 vCPUs (Intel Xeon).", "UppASD, classical Heisenberg Monte Carlo temperature scan with the model's ground state (2 spins and 36 couplings per cell, supercells of some thousands of spins): 25 s on 16 vCPUs (AMD EPYC).", "Together these used 6.9 vCPU-hours."]}}